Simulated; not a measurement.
{"formula": "Mn7V(PO4)12", "space_group": "P1", "property": "relaxed structure and formation energy", "method": {"name": "r²SCAN+U (U = 1.7 eV on Mn and 1 eV on V)", "program": "dft", "known_error": "On oxides and halides with a U in our tests, it missed measured formation enthalpies by 0.03 eV per atom and volumes by 1% on average. Its competing phases and elements may have used any of our builds. Put on one zero, their energies agreed within 0.13 meV per atom in nine of ten, but about one magnetic run in fifty ended in another state."}, "notes": ["The hull is built from a list of measured and predicted phases of these elements, in the same method. Most of those were relaxed by a learned potential and then loosely by DFT, which in a few left the potential's cell as it was.", "The energies of the metals with a U, and of O₂, F₂ and Cl₂, each have a shift that is fitted to measured formation enthalpies.", "The states at the Fermi level are averaged over about 0.1 eV.", "A label such as Mn1 counts that element's sites, in the structure's order.", "The formation energy is relative to Mn's fitted energy, V's fitted energy, black P (measured enthalpies usually start from red P or else from white P, which lies higher) and O₂'s fitted energy.", "r²SCAN+U can choose the wrong magnetic order, or give one to a crystal that really has none."], "caution": "Some of these results are doubtful; see the notes after them.", "values": {"formation_energy_eV_per_atom": -2.117, "energy_above_hull_meV_per_atom": 72, "band_gap_eV": 0.0, "states_at_fermi_level_per_eV_per_atom": 0.31, "unenhanced_sommerfeld_coefficient_mJ_per_K2_per_mol_of_atoms": 0.74, "density_g_per_cm3": 3.37, "volume_Å3_per_atom": 11.42, "magnetic_order": "ferrimagnetic", "kind_of_order_is_decided_in_this_method": false, "net_moment_μB_per_formula_unit": 6.0, "dimensions_of_bonding": 3, "is_polar": true, "nearest_neighbours_Å": {"P–O": 1.51, "V–O": 1.82, "Mn–O": 1.84}, "neighbours": {"Mn1, Mn3, Mn4, Mn6 and Mn7": "6 O at 1.84 to 1.92 Å [MnO₆ octahedron, angles 85 to 96°]", "Mn2 and Mn5": "6 O at 1.86 to 1.93 Å [MnO₆ octahedron, angles 85 to 96°]", "V": "6 O at 1.82 to 1.88 Å [VO₆ octahedron]", "P1, P2, P3, P4, P5, P6, P7, P8, P9, P10, P11 and P12": "4 O at 1.51 to 1.55 Å", "O1, O2, O4, O5, O6, O8, O9, O10, O11, O12, O13, O14, O15, O16, O17, O18, O19, O20, O21, O22, O23, O24, O25, O26, O27, O28, O29, O30, O31, O32, O33, O34, O36, O37, O38, O40, O41, O42, O43, O45, O47 and O48": "1 P at 1.51 to 1.55 Å and 1 Mn at 1.84 to 1.93 Å (P–O–Mn 132 to 164°)", "O3, O7, O35, O39, O44 and O46": "1 P at 1.53 to 1.55 Å and 1 V at 1.82 to 1.88 Å (P–O–V 142 to 162°)"}, "lowest_mixture_of_other_formulas": [{"formula": "MnP2O7", "space_group": "P-1", "share_of_atoms": 0.588, "formation_energy_eV_per_atom": -2.249, "structure_is_from": "the Materials Project"}, {"formula": "MnPO4", "space_group": "P2_1/c", "share_of_atoms": 0.265, "formation_energy_eV_per_atom": -2.34, "structure_is_by_analogy": true}, {"formula": "VO(PO4)", "space_group": "P4/n", "share_of_atoms": 0.103, "formation_energy_eV_per_atom": -2.397, "structure_is_from": "the Materials Project"}, {"formula": "O2", "share_of_atoms": 0.044}], "energy_above_that_mixture_meV_per_atom": 72}, "structure": {"cell": {"a": 8.372, "b": 8.126, "c": 11.418, "alpha": 89.19, "beta": 90.18, "gamma": 89.96}, "sites": [["Mn", "1a", 0, 0, 0], ["Mn", "1a", -0.003, 0.4985, 0.2638], ["Mn", "1a", 0.4432, 0.5059, 0.4982], ["Mn", "1a", 0.4387, 0.9982, 0.7658], ["Mn", "1a", 0.4997, 0.5043, 0.9941], ["Mn", "1a", 0.4998, 1.0004, 0.264], ["Mn", "1a", 0.9391, 1.0067, 0.4974], ["V", "1a", 0.9409, 0.5021, 0.7608], ["P", "1a", 0.0894, 0.1414, 0.7348], ["P", "1a", 0.0885, 0.6428, 0.521], ["P", "1a", 0.2188, 0.2152, 0.3707], ["P", "1a", 0.2199, 0.7204, 0.8736], ["P", "1a", 0.3556, 0.1416, 0.0262], ["P", "1a", 0.3554, 0.6446, 0.2297], ["P", "1a", 0.5792, 0.3604, 0.7361], ["P", "1a", 0.5878, 0.8577, 0.5301], ["P", "1a", 0.719, 0.7866, 0.8896], ["P", "1a", 0.7191, 0.2874, 0.3903], ["P", "1a", 0.8543, 0.8625, 0.2381], ["P", "1a", 0.8522, 0.3559, 0.0286], ["O", "1a", 0.0379, 0.5282, 0.4227], ["O", "1a", 0.0487, 0.1125, 0.8624], ["O", "1a", 0.0426, 0.3208, 0.703], ["O", "1a", 0.0849, 0.8252, 0.4865], ["O", "1a", 0.1413, 0.3135, 0.2679], ["O", "1a", 0.0938, 0.8124, 0.9423], ["O", "1a", 0.1367, 0.5726, 0.8168], ["O", "1a", 0.1002, 0.1617, 0.465], ["O", "1a", 0.1901, 0.0844, 0.0669], ["O", "1a", 0.174, 0.6243, 0.213], ["O", "1a", 0.2541, 0.592, 0.5645], ["O", "1a", 0.2704, 0.1343, 0.7164], ["O", "1a", 0.2995, 0.0632, 0.3217], ["O", "1a", 0.3404, 0.6593, 0.9648], ["O", "1a", 0.2911, 0.8215, 0.7718], ["O", "1a", 0.3401, 0.3267, 0.43], ["O", "1a", 0.351, 0.3228, -0.0137], ["O", "1a", 0.3949, 0.8224, 0.1945], ["O", "1a", 0.4077, 0.0274, 0.927], ["O", "1a", 0.3947, 0.619, 0.3593], ["O", "1a", 0.468, 0.3767, 0.6308], ["O", "1a", 0.4895, 0.9774, 0.6042], ["O", "1a", 0.472, 0.1251, 0.1285], ["O", "1a", 0.4544, 0.5251, 0.1565], ["O", "1a", 0.5224, 0.4762, 0.8326], ["O", "1a", 0.5471, 0.8843, 0.4015], ["O", "1a", 0.5483, 0.6799, 0.5677], ["O", "1a", 0.5842, 0.1796, 0.7758], ["O", "1a", 0.6488, 0.6809, 0.9898], ["O", "1a", 0.5963, 0.1853, 0.3257], ["O", "1a", 0.598, 0.8438, 0.7981], ["O", "1a", 0.642, 0.4406, 0.4413], ["O", "1a", 0.6697, 0.3645, 0.0366], ["O", "1a", 0.6877, 0.9152, 0.1964], ["O", "1a", 0.7484, 0.4162, 0.7028], ["O", "1a", 0.7693, 0.874, 0.5488], ["O", "1a", 0.8399, 0.3429, 0.2969], ["O", "1a", 0.801, 0.9359, 0.9416], ["O", "1a", 0.8394, 0.6819, 0.8199], ["O", "1a", 0.7978, 0.1891, 0.4922], ["O", "1a", 0.8981, 0.181, 0.0665], ["O", "1a", 0.8538, 0.6807, 0.2778], ["O", "1a", 0.9037, 0.9767, 0.3382], ["O", "1a", 0.9025, 0.392, 0.9018], ["O", "1a", 0.9923, 0.0249, 0.6581], ["O", "1a", 0.9709, 0.6129, 0.6228], ["O", "1a", 0.9724, 0.8807, 0.1378], ["O", "1a", 0.9418, 0.4802, 0.1046]], "relaxed_in": "r²SCAN+U (U = 1.7 eV on Mn and 1 eV on V)", "before_relaxation": {"source": "a calculated one from the Materials Project", "space_group": "P1", "cell": {"a": 8.45, "b": 8.479, "c": 11.781, "alpha": 90.06, "beta": 90.03, "gamma": 90.04}, "sites": [["Mn", "1a", 0, 0, 0], ["Mn", "1a", 0.0002, 0.4996, 0.2623], ["Mn", "1a", 0.4319, 0.4998, 0.4994], ["Mn", "1a", 0.4318, 0.9994, 0.7623], ["Mn", "1a", 0.4996, 0.4991, 0.9997], ["Mn", "1a", 0.5005, 0.9992, 0.2632], ["Mn", "1a", 0.9318, 0.9992, 0.4999], ["V", "1a", 0.9349, 0.4991, 0.7594], ["P", "1a", 0.0742, 0.1388, 0.7359], ["P", "1a", 0.0762, 0.6459, 0.5238], ["P", "1a", 0.2158, 0.2132, 0.3813], ["P", "1a", 0.2183, 0.7149, 0.8828], ["P", "1a", 0.3572, 0.1427, 0.0263], ["P", "1a", 0.3573, 0.6429, 0.236], ["P", "1a", 0.5708, 0.3545, 0.7361], ["P", "1a", 0.5743, 0.8559, 0.5264], ["P", "1a", 0.7135, 0.7868, 0.8821], ["P", "1a", 0.716, 0.2861, 0.3813], ["P", "1a", 0.857, 0.8556, 0.2361], ["P", "1a", 0.8577, 0.3553, 0.027], ["O", "1a", 0.0245, 0.5886, 0.4076], ["O", "1a", 0.0287, 0.0894, 0.8556], ["O", "1a", 0.0566, 0.3219, 0.7254], ["O", "1a", 0.067, 0.8257, 0.539], ["O", "1a", 0.107, 0.3091, 0.3035], ["O", "1a", 0.1092, 0.8114, 0.9595], ["O", "1a", 0.1173, 0.6051, 0.8047], ["O", "1a", 0.1247, 0.1043, 0.463], ["O", "1a", 0.1867, 0.0987, 0.0578], ["O", "1a", 0.1867, 0.5986, 0.2052], ["O", "1a", 0.2449, 0.5977, 0.5566], ["O", "1a", 0.2462, 0.101, 0.7055], ["O", "1a", 0.3063, 0.1027, 0.2996], ["O", "1a", 0.3068, 0.6028, 0.963], ["O", "1a", 0.3233, 0.8087, 0.8016], ["O", "1a", 0.3253, 0.3094, 0.4585], ["O", "1a", 0.3665, 0.3242, 0.0412], ["O", "1a", 0.3665, 0.8247, 0.2213], ["O", "1a", 0.4049, 0.0893, 0.9077], ["O", "1a", 0.4045, 0.5911, 0.3549], ["O", "1a", 0.4524, 0.4316, 0.654], ["O", "1a", 0.4516, 0.929, 0.6082], ["O", "1a", 0.4797, 0.07, 0.1089], ["O", "1a", 0.4799, 0.5696, 0.1541], ["O", "1a", 0.5244, 0.4068, 0.8552], ["O", "1a", 0.5271, 0.9081, 0.4075], ["O", "1a", 0.566, 0.6745, 0.5405], ["O", "1a", 0.5669, 0.1737, 0.7216], ["O", "1a", 0.6042, 0.6912, 0.9595], ["O", "1a", 0.6063, 0.19, 0.304], ["O", "1a", 0.625, 0.8943, 0.7982], ["O", "1a", 0.6259, 0.3959, 0.4637], ["O", "1a", 0.6873, 0.4012, 0.0564], ["O", "1a", 0.6866, 0.9005, 0.2051], ["O", "1a", 0.7447, 0.4025, 0.7111], ["O", "1a", 0.745, 0.9001, 0.5574], ["O", "1a", 0.8061, 0.3957, 0.2989], ["O", "1a", 0.8068, 0.8951, 0.9628], ["O", "1a", 0.8197, 0.6822, 0.8068], ["O", "1a", 0.8246, 0.1899, 0.4588], ["O", "1a", 0.8651, 0.1739, 0.039], ["O", "1a", 0.8658, 0.674, 0.2215], ["O", "1a", 0.9042, 0.9082, 0.3549], ["O", "1a", 0.9046, 0.4123, 0.9076], ["O", "1a", 0.9518, 0.0673, 0.6542], ["O", "1a", 0.9586, 0.5716, 0.612], ["O", "1a", 0.9792, 0.9287, 0.1538], ["O", "1a", 0.9801, 0.4291, 0.1084]]}}, "notes_on_the_results": {"notes": ["DFT reaches this structure both by itself and after a learned potential has taken the relaxation's first steps. No distortion of lower symmetry was looked for, except any that an order of spins or orbitals brings, so the crystal may be unstable against one.", "The crystal's relaxation moved far from the starting structure.", "Through its 6 O, each Mn shares corners with 6 P. Through its 6 O, V shares corners with 6 P. Through its 4 O, each P shares corners with 3 to 4 Mn and 0 to 1 V.", "No other structure of this formula was found to lie lower.", "The magnetic order is undecided, since the lowest states are too close to rank with confidence.", "Occupations of the d shells' natural orbitals, out of 1 for each spin, with U = 1.7 eV on Mn and 1 eV on V: Mn1, majority 0.99 × 2, 0.98, 0.45, 0.43 and minority 0.30 × 2, 0.14 × 2, 0.13; Mn2, majority 0.99 × 2, 0.98, 0.48, 0.46 and minority 0.30, 0.29, 0.13, 0.12 × 2; Mn3, majority 0.99 × 3, 0.43, 0.41 and minority 0.31, 0.30, 0.15 × 2, 0.14; Mn4, majority 0.99 × 3, 0.47, 0.46 and minority 0.30, 0.29, 0.13, 0.12 × 2. Other sites are left out.", "The electrons with a U may settle in several states, and this is the lowest that a search found in this cell.", "Any gap is under 0.05 eV. Its Fermi level lies about 0.2 eV below a gap of about 1.6 eV, with 3 holes between them for every 68 atoms. A functional without exact exchange, or a high symmetry, can spread out a carrier that the real crystal traps.", "The crystal comes out as a metal with its U, which suits insulators: a U favours moments, and an order of charges or orbitals that would open a gap can be missed."]}, "run_times": {"relaxation_and_ground_state": ["The learned potential PET-OMat, first guess at the structure, which DFT may not use (68 atoms): 58 s on 4 vCPUs (Intel Xeon).", "r²SCAN+U single point, 49 runs: from 19 s (68 atoms, 8 k-points, spin-polarised, light settings) to 13 min (136 atoms, 60 k-points, spin-polarised) on 16 vCPUs, summing to 2.2 h.", "r²SCAN+U search for the lowest filling of the orbitals, 3 runs (68 atoms, 4 k-points, spin-polarised, light settings): 84 s to 6.0 min each on 16 vCPUs (Intel Xeon), summing to 9.9 min.", "r²SCAN+U relaxation, 5 runs (spin-polarised): from 4.6 min (68 atoms, 24 k-points, 11 steps) to 15 min (136 atoms, 32 k-points, 10 steps) on 16 vCPUs (Intel Xeon), summing to 55 min.", "r²SCAN+U single point (68 atoms, 36 k-points, spin-polarised, light settings): 6.8 min on 16 vCPUs (Intel Xeon).", "r²SCAN+U single point with band energies, 2 runs (68 atoms, 120 k-points, spin-polarised): 6.9 min (bands at 14 k-points) and 17 min (bands at 132 k-points) on 16 vCPUs (Intel Xeon).", "Together these used 61 vCPU-hours."]}}